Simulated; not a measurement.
{"film": "amorphous Ga–Zn oxide (Ga:Zn = 5:1)", "defect": "one added H", "series": "Added H atoms in amorphous Ga–Zn oxide (Ga:Zn = 5:1), from site to site", "method": "Plane-wave PAW DFT in our DFT code, at the one k-point (¼, ¼, ¼) and at the film's own fixed lattice. r²SCAN found the structures, with the middle of a smooth cutoff at 330 eV in the searches and then at 540 eV. HSE06, DD-PBE0 and HISS are single points at those structures, at 510 eV. DD-PBE0 has 1/ε∞ = 0.309 of exact exchange, by the film's calculated ε∞, and HISS is a double range-separated hybrid. An even number of electrons was relaxed without spin, and then tested for a lower magnetic state in r²SCAN, but in the hybrids only at saddles with a narrow gap. \"HSE06, relaxed\" is no single point, but has each structure converged again in HSE06. At each charge DFT relaxed starting structures about the site, and for a full shell that stayed there a learned potential proposed more. The lowest form at the site was taken, which needn't be the lowest in the cell. Where hops were searched, it then settled, step by step, into any lower minimum that it reaches with its electrons kept, either over less than 0.2 eV or, if that minimum is no hop away, by a way no higher than its lowest hop. Values are for the settled form unless they say otherwise. H was searched throughout one sphere, of radius 3.5 Å about an O, so its forms lie at different places. At +1 it's a hydroxyl. At −1 it was searched as H⁻ on metal, and separately as a hydroxyl beside two electrons that metals trap within 4.2 Å of the H, and a level takes the lower of those in each method unless it says otherwise. That second search mostly began by drawing two metals together as the O between them made way. It had no learned potential, hops or settling, so how fast its form arises is unknown, and charge 0 wasn't started from it. A hop moves an O or H by over 1.5 Å to another site, or changes what an H is bonded to. It keeps any trapped electrons at every minimum and saddle on its way, and in r²SCAN has a barrier back of at least 0.15 eV. Its barrier is r²SCAN's highest saddle over the start, with no zero-point energy or correction for images. Where it has several, those within 0.1 eV of that one were tested too, and some lower ones, as where its prefactor is large. Its rate adds the waiting time over any of them that lengthens the wait by a quarter or more in some method. An untested one may still be the slowest. A rate is along that one way, and counts no time in any minimum but the start. A hop's end may fall further. A single hop may be undone, so these aren't the activation energies of diffusion. Climbing-image nudged elastic bands (NEBs) ran towards the likeliest neighbouring minima. A saddle was sought at each hump, and any that converged was relaxed down both sides, until saddles, or NEBs with no hump, joined the two ends, or a few rounds had run. The lowest hops found are given, with each sort of end in turn. Rates are from harmonic transition-state theory with quantum modes and no thermal expansion, times Skodje and Truhlar's tunnelling factor for a parabolic barrier. A prefactor is one saddle's rate divided by exp(−barrier/kT), so it includes the zero-point energy, which the barrier leaves out. Every method's rate has r²SCAN's prefactor, in which any other mode within 15 cm⁻¹ of zero counts as 15. The modes are the whole cell's, at the lower cutoff. Structures and charges are r²SCAN's. In, Ga and Zn count as bonded to O within 2.65, 2.35 and 2.5 Å, and to H within 2.45, 2.2 and 2.25. A bond to O is broken or made if it passes that by 0.15 Å on both sides. Coordinates are in Å from the O, the vacant site, the H or the middle of two H.", "film's_making": "The film is modelled by 8 cubic, periodic and stoichiometric cells of 174 atoms, with no surface and no hydrogen of their own. A learned potential cooled each from a melt, at 10 K/ps from 1,900 to 700 K, at no pressure. r²SCAN relaxed the cells to zero pressure, though a cube keeps a shear stress of about 1 GPa, and aged them: it put a vacancy (neutral, and +2) or a proton at each O, or a hydride beside each metal atom, relaxed, undid that and relaxed again, and kept any form that was over 0.04 eV lower with no O–O or metal–metal bond. A wider search can still find lower ones. A sputtered or ALD film isn't made so, and its structure may differ.", "known_errors": "At 34 sites r²SCAN's search was repeated with twice the effort and another seed. Of their 50 lowest barriers, 37 stayed within 0.05 eV. The rest moved by a median of 24%, and three several-fold, mostly as the defect began in another form. At the full cutoff and with opposite finite differences, 12 hops' r²SCAN prefactors moved by 0.08 of a decade (root mean square; 20%), but the harmonic approximation itself wasn't tested. Converged again in cells eight times as large, in r²SCAN at the lower cutoff, 61 barriers moved by 0.10 eV (root mean square; 12% of their mean), and most where the defect rearranges the film widely. Nine more had saddles whose filled level lay over r²SCAN's conduction edge or within 0.3 eV of it, and at least four of those ionised. Even with their electrons kept at the defect, the nine fell by 25% on average (17% in HSE06 at those structures), and two by over 75%. At the same structures, 31 r²SCAN barriers differed in VASP by 0.05 eV (root mean square; 6%). Against the RPA at the same structures, 36 barriers of defects with H were on average 12% lower in r²SCAN, and 7 to 8% in HSE06 and DD-PBE0, while HISS's scattered by 12%. For 24 of bare vacancies, the root mean square difference was 5% in HSE06 and DD-PBE0, 10% in r²SCAN and 14% in HISS. ", "lab_check": "We found no measurement of single hops in a film, or of H⁻'s, so only H⁺'s long-range diffusion was tested. For H⁺ in crystalline In₂O₃, HSE06's diffusivity at 450 °C was 6 times the measured one, within our bar of 30 times, but its activation energy was 44% (0.21 eV) too high, which misses our bar of 25%. In amorphous InGaZnO₄, HSE06's diffusivity (a geometric mean of eight cells) was off from four measured ones by a factor of 12 (from the logarithms' root mean square), within the bar of 30, being about 12 times too low at 100 °C and 19 times too high at 400. Its activation energy was 54% (0.44 eV) over the slope through those four, which misses the bar of 25%, and the other methods' were 46 to 68% over. The search was widened after the first comparison, in which HSE06 had a factor of 14 and 61%. The four are from one study, by way of a later paper's figure, of films rich in H whose ratio we took to be 1:1:1, and don't lie on one line: deuterium's slope up to 200 °C is 0.89 eV, and H's from 300 °C is 1.29. In crystalline ZnO, where we set no bar as measured slopes disagree, HSE06's diffusivity at 300 °C was about 85 times two measured ones, which traps may lower. Models of films' anneals and transistors' drift that were built on like calculations have missed their tests against measurements.", "cell": {"atoms": "Ga60 Zn12 O102", "side_Å": 12.83, "film's_density_g/cm³": 5.2}, "site": "cell 3, site 162, an O that was chosen at random, apart from its cell's others", "charges": [{"charge": "+1", "start": {"hydrogen_is": "a hydroxyl", "hydrogen": [{"nearest_O_Å": 0.994, "next_O_Å": 1.62, "between_those_O_Å": 2.62, "nearest_O's_metals": "Ga at 1.87 Å (5 O), Ga at 1.94 Å (5 O)", "Bader_charge_e": 0.63}]}, "search": "20 relaxations at neighbouring places, 38 NEBs and 40 saddles", "hops": [{"hop": "the proton moves to another O", "saddles_on_the_way": 2, "H_moves_Å": [2.58], "film's_change": {"furthest_move": "O by 1.10 Å", "move_over_0.5_Å": "2 O and 1 Zn", "bonds_broken": "1 Zn–O", "bonds_made": "1 Ga–O and 2 Zn–O"}, "saddle": {"its_unstable_mode_moves_most": "H", "hydrogen": [{"nearest_O_Å": 1.167, "next_O_Å": 1.29, "between_those_O_Å": 2.45, "nearest_O's_metals": "Ga at 1.90 Å (4 O), Ga at 2.09 Å (5 O), Zn at 2.21 Å (4 O)", "Bader_charge_e": 0.59}], "atoms_within_3.5_Å_of_the_moving_H_xyz": "H 0.00 0.00 0.00; O 0.22 -0.78 -0.84; O -0.15 0.69 1.08; Ga 1.80 -1.03 0.18; Zn -1.99 0.64 0.50; Zn -1.05 -2.26 0.19; Ga 0.07 0.39 -2.57; Zn 1.33 2.05 0.92; Ga -0.25 -0.70 2.57; O -1.87 -1.10 1.57; O 1.00 -1.87 1.65; O 2.62 0.57 0.36; O -1.26 1.59 -1.86; O 1.54 1.41 -2.03; O -3.09 -0.16 -1.04", "imaginary_wavenumber_cm⁻¹": 658}, "end": {"hydrogen_is": "a hydroxyl", "hydrogen": [{"nearest_O_Å": 0.988, "next_O_Å": 1.76, "between_those_O_Å": 2.72, "nearest_O's_metals": "Zn at 1.98 Å (4 O), Zn at 2.14 Å (5 O), Ga at 2.16 Å (5 O)", "Bader_charge_e": 0.57}]}, "end_over_the_start_eV": {"r²SCAN": 0.63, "HSE06": 0.67, "DD-PBE0": 0.67, "HISS": 0.69, "HSE06, relaxed": 0.67}, "barrier_eV": {"r²SCAN": 0.89, "HSE06": 0.93, "DD-PBE0": 0.95, "HISS": 0.98, "HSE06, relaxed": 0.93}, "barrier's_range_across_methods": {"eV": 0.08, "percent_of_their_mean": 9}, "zero-point_change_eV": -0.1, "rates": {"100 °C": {"prefactor_THz": 96.0, "log10_of_the_rate_per_second": {"r²SCAN": 1.9, "HSE06": 1.4, "DD-PBE0": 1.2, "HISS": 0.8, "HSE06, relaxed": 1.4}, "range_in_decades": 1.1, "H's_rate_over_D's": 3.2}, "250 °C": {"prefactor_THz": 38.0, "log10_of_the_rate_per_second": {"r²SCAN": 5.0, "HSE06": 4.6, "DD-PBE0": 4.5, "HISS": 4.2, "HSE06, relaxed": 4.6}, "range_in_decades": 0.8, "H's_rate_over_D's": 2.3}, "400 °C": {"prefactor_THz": 24.0, "log10_of_the_rate_per_second": {"r²SCAN": 6.7, "HSE06": 6.4, "DD-PBE0": 6.3, "HISS": 6.1, "HSE06, relaxed": 6.4}, "range_in_decades": 0.6, "H's_rate_over_D's": 2.0}}}, {"hop": "the proton moves to another O", "saddles_on_the_way": 2, "at_the_highest": "H turns on its O", "H_moves_Å": [2.77], "film's_change": {"furthest_move": "Ga by 1.14 Å", "move_over_0.5_Å": "1 Ga and 1 O", "bonds_broken": "2 Ga–O", "bonds_made": "2 Ga–O"}, "saddle": {"its_unstable_mode_moves_most": "H", "hydrogen": [{"nearest_O_Å": 0.97, "next_O_Å": 2.04, "between_those_O_Å": 2.85, "nearest_O's_metals": "Ga at 1.90 Å (4 O), Zn at 2.07 Å (4 O)", "Bader_charge_e": 0.58}], "atoms_within_3.5_Å_of_the_moving_H_xyz": "H 0.00 0.00 0.00; O 0.72 -0.57 0.30; O -0.78 1.85 0.33; Ga 1.87 -0.13 -1.14; Ga -2.06 0.63 -0.44; O -1.26 0.08 -1.94; Zn 0.70 -0.64 2.37; O -2.66 -0.89 0.45; O 1.32 1.33 -2.15; O 0.94 -2.39 -1.61; O 2.83 1.14 -0.09; Ga 1.10 -2.93 0.20; Zn -1.70 -2.24 1.52; Zn 0.54 2.68 1.70; O 0.40 1.12 3.07; Ga -0.30 1.12 -3.12; O 1.39 -2.33 1.98; Ga -0.64 3.24 -0.93", "imaginary_wavenumber_cm⁻¹": 503}, "end": {"hydrogen_is": "a hydroxyl", "hydrogen": [{"nearest_O_Å": 1.025, "next_O_Å": 1.62, "between_those_O_Å": 2.6, "nearest_O's_metals": "Ga at 1.88 Å (4 O), Ga at 2.09 Å (5 O), Zn at 2.30 Å (4 O)", "Bader_charge_e": 0.62}]}, "end_over_the_start_eV": {"r²SCAN": 0.75, "HSE06": 0.77, "DD-PBE0": 0.79, "HISS": 0.81, "HSE06, relaxed": 0.77}, "barrier_eV": {"r²SCAN": 1.18, "HSE06": 1.22, "DD-PBE0": 1.24, "HISS": 1.25, "HSE06, relaxed": 1.21}, "barrier's_range_across_methods": {"eV": 0.07, "percent_of_their_mean": 6}, "zero-point_change_eV": -0.04, "rates": {"100 °C": {"prefactor_THz": 110.0, "log10_of_the_rate_per_second": {"r²SCAN": -1.9, "HSE06": -2.4, "DD-PBE0": -2.7, "HISS": -2.9, "HSE06, relaxed": -2.3}, "range_in_decades": 1.0, "H's_rate_over_D's": 1.4}, "250 °C": {"prefactor_THz": 110.0, "log10_of_the_rate_per_second": {"r²SCAN": 2.6, "HSE06": 2.3, "DD-PBE0": 2.1, "HISS": 1.9, "HSE06, relaxed": 2.3}, "range_in_decades": 0.7, "H's_rate_over_D's": 1.3}, "400 °C": {"prefactor_THz": 110.0, "log10_of_the_rate_per_second": {"r²SCAN": 5.2, "HSE06": 4.9, "DD-PBE0": 4.7, "HISS": 4.6, "HSE06, relaxed": 4.9}, "range_in_decades": 0.5, "H's_rate_over_D's": 1.3}}}, {"hop": "the proton moves to another O", "saddles_on_the_way": 1, "H_moves_Å": [2.0], "film's_change": {"furthest_move": "O by 0.81 Å", "move_over_0.5_Å": "2 O and 1 Zn", "bonds_broken": "1 Zn–O", "bonds_made": "2 Zn–O"}, "saddle": {"its_unstable_mode_moves_most": "H", "hydrogen": [{"nearest_O_Å": 1.213, "next_O_Å": 1.3, "between_those_O_Å": 2.49, "nearest_O's_metals": "Ga at 1.95 Å (4 O), Ga at 1.96 Å (4 O), Zn at 2.29 Å (4 O)", "Bader_charge_e": 0.61}], "atoms_within_3.5_Å_of_the_moving_H_xyz": "H 0.00 0.00 0.00; O -1.19 0.20 -0.06; O 1.29 0.16 0.14; Zn -0.36 1.34 1.75; Ga 1.49 1.15 -1.55; O 0.50 -2.44 -0.07; O 0.13 2.38 -0.92; O 0.67 -0.23 -2.50; Ga -1.54 1.75 -1.21; Zn 0.31 -1.99 1.80; O -0.49 -0.46 2.70; Ga 0.29 -2.08 -1.85; Ga -2.54 -1.05 -0.70; Ga 2.81 -0.29 1.14; O -1.57 -1.54 -2.21; O 1.13 1.64 2.84", "imaginary_wavenumber_cm⁻¹": 1175}, "end": {"hydrogen_is": "a hydroxyl", "hydrogen": [{"nearest_O_Å": 0.983, "next_O_Å": 2.0, "between_those_O_Å": 2.83, "nearest_O's_metals": "Ga at 1.94 Å (4 O), Ga at 1.99 Å (4 O), Zn at 2.39 Å (5 O)", "Bader_charge_e": 0.62}]}, "end_over_the_start_eV": {"r²SCAN": 0.93, "HSE06": 0.98, "DD-PBE0": 0.99, "HISS": 1.03, "HSE06, relaxed": 0.98}, "barrier_eV": {"r²SCAN": 1.22, "HSE06": 1.3, "DD-PBE0": 1.34, "HISS": 1.39, "HSE06, relaxed": 1.3}, "barrier's_range_across_methods": {"eV": 0.16, "percent_of_their_mean": 13}, "zero-point_change_eV": -0.14, "rates": {"100 °C": {"prefactor_THz": 6500.0, "log10_of_the_rate_per_second": {"r²SCAN": -0.7, "HSE06": -1.7, "DD-PBE0": -2.2, "HISS": -2.9, "HSE06, relaxed": -1.7}, "range_in_decades": 2.2, "H's_rate_over_D's": 5.2}, "250 °C": {"prefactor_THz": 1500.0, "log10_of_the_rate_per_second": {"r²SCAN": 3.4, "HSE06": 2.7, "DD-PBE0": 2.3, "HISS": 1.8, "HSE06, relaxed": 2.7}, "range_in_decades": 1.6, "H's_rate_over_D's": 3.1}, "400 °C": {"prefactor_THz": 750.0, "log10_of_the_rate_per_second": {"r²SCAN": 5.7, "HSE06": 5.2, "DD-PBE0": 4.9, "HISS": 4.5, "HSE06, relaxed": 5.2}, "range_in_decades": 1.2, "H's_rate_over_D's": 2.4}}}]}, {"charge": "−1", "start": {"hydrogen_is": "H on metal", "hydrogen": [{"nearest_O_Å": 2.666, "its_metals": "Ga at 1.55 Å (4 O)", "Bader_charge_e": -0.4}]}, "search": "61 relaxations at neighbouring places, 22 NEBs and 30 saddles", "ionising": "It can give electrons to the conduction band, as it becomes a hydroxyl. In r²SCAN the lowest such way found has its top 1.26 eV over the start. That is only an upper bound, and has no rate, since the band lies well over its true edge at this k-point.", "hops": [{"hop": "from H on metal to a hydroxyl", "saddles_on_the_way": 2, "H_moves_Å": [1.35], "film's_change": {"furthest_move": "Zn by 1.19 Å", "move_over_0.5_Å": "1 Zn, 5 O and 1 Ga", "bonds_broken": "3 Ga–O and 2 Zn–O", "bonds_made": "3 Ga–O and 1 Zn–O"}, "saddle": {"its_unstable_mode_moves_most": "H", "hydrogen": [{"nearest_O_Å": 1.255, "next_O_Å": 2.74, "between_those_O_Å": 2.97, "nearest_O's_metals": "Ga at 1.90 Å (5 O), Ga at 1.90 Å (5 O), Zn at 2.26 Å (5 O)", "Bader_charge_e": 0.21}], "atoms_within_3.5_Å_of_the_moving_H_xyz": "H 0.00 0.00 0.00; O 0.87 -0.32 -0.85; Ga -0.75 0.60 1.52; Ga 1.29 1.42 -1.50; Ga 2.39 -0.47 0.27; O 1.78 -0.74 1.95; O -0.80 -2.30 -1.39; O 0.28 2.77 -0.69; Zn 0.02 -1.07 -2.80; O 2.70 1.40 -0.15; O -1.47 -0.82 2.61; O 0.40 2.01 2.43; O 0.59 0.77 -3.13; Ga 0.75 -3.09 -0.80; O 2.17 -2.58 0.24; Ga 0.58 3.24 1.05; O -2.05 2.01 1.96", "imaginary_wavenumber_cm⁻¹": 1069}, "end": {"hydrogen_is": "a hydroxyl", "hydrogen": [{"nearest_O_Å": 1.0, "next_O_Å": 2.66, "between_those_O_Å": 2.93, "nearest_O's_metals": "Ga at 1.91 Å (5 O), Ga at 2.02 Å (5 O)", "Bader_charge_e": 0.52}], "trapped_electrons": {"of_the_highest_filled_level": "Ga with 3 O has 34% (and gains 1.03 e)"}}, "end_over_the_start_eV": {"r²SCAN": 0.8, "HSE06": 0.83, "DD-PBE0": 0.94, "HISS": 1.2, "HSE06, relaxed": 0.82}, "barrier_eV": {"r²SCAN": 1.13, "HSE06": 1.14, "DD-PBE0": 1.21, "HISS": 1.34, "HSE06, relaxed": 1.15}, "barrier's_range_across_methods": {"eV": 0.21, "percent_of_their_mean": 18}, "zero-point_change_eV": -0.07, "other_saddles_that_slow_it": [{"over_r²SCAN's_highest_eV": {"r²SCAN": -0.06, "HSE06": -0.1, "DD-PBE0": -0.11, "HISS": -0.11}, "imaginary_wavenumber_cm⁻¹": 50, "zero-point_change_eV": 0.05, "prefactor_THz": {"100 °C": 9.1, "250 °C": 17.0, "400 °C": 23.0}}], "rates": {"100 °C": {"prefactor_THz": 190.0, "log10_of_the_rate_per_second": {"HSE06": -1.4, "DD-PBE0": -2.3, "HISS": -4.1, "HSE06, relaxed": -1.5}, "range_in_decades": 2.6, "H's_rate_over_D's": 0.9}, "250 °C": {"prefactor_THz": 120.0, "log10_of_the_rate_per_second": {"HSE06": 2.8, "DD-PBE0": 2.2, "HISS": 0.9, "HSE06, relaxed": 2.8}, "range_in_decades": 1.9, "H's_rate_over_D's": 1.0}, "400 °C": {"prefactor_THz": 91.0, "log10_of_the_rate_per_second": {"HSE06": 5.2, "DD-PBE0": 4.7, "HISS": 3.7, "HSE06, relaxed": 5.2}, "range_in_decades": 1.5, "H's_rate_over_D's": 1.1}}, "notes": ["At the end, in r²SCAN, the highest filled level lies over the conduction edge or within 0.3 eV of it, so in a larger cell the band may take its electrons.", "Its rates, and H's over D's (in r²SCAN), count the other saddle given too, while the barrier and the prefactor beside them are those of r²SCAN's highest alone. A height over it is from single points at both saddles, as the search left them, with spin tested only at a narrow gap. Relaxed HSE06 takes HSE06's.", "It has no rate in r²SCAN, where at another of its saddles the highest filled level lies over the conduction edge or within 0.3 eV of it."]}, {"hop": "H moves among the metals", "saddles_on_the_way": 2, "at_the_highest": "a rearrangement on the way", "H_moves_Å": [1.88], "film's_change": {"furthest_move": "O by 1.92 Å", "move_over_0.5_Å": "3 O and 1 Ga", "bonds_broken": "2 Ga–O and 1 Zn–O", "bonds_made": "4 Ga–O and 1 Zn–O"}, "saddle": {"its_unstable_mode_moves_most": "O", "hydrogen": [{"nearest_O_Å": 2.509, "its_metals": "Ga at 1.55 Å (3 O)", "Bader_charge_e": -0.4}], "moving_O's_metals": "Ga at 1.81 Å (3 O), Ga at 1.82 Å (5 O), Zn at 2.48 Å (6 O)", "atoms_within_3.5_Å_of_the_moving_O_xyz": "O 0.00 0.00 0.00; Ga -0.90 1.37 -0.78; Ga 1.60 0.09 0.85; Zn -0.33 -1.01 -2.24; O -1.28 -2.17 -0.81; H -2.41 1.24 -0.45; O 0.84 -0.18 2.61; O -0.33 1.00 -2.56; O 1.64 -2.08 0.96; Ga 0.27 -2.81 -0.09; O 1.87 1.96 0.91; Ga -0.84 0.72 2.66; O -0.40 3.05 -0.10; O 3.14 -0.36 -0.13; O 1.27 -2.53 -1.64", "imaginary_wavenumber_cm⁻¹": 144}, "end": {"hydrogen_is": "H on metal", "hydrogen": [{"nearest_O_Å": 2.423, "its_metals": "Ga at 1.54 Å (3 O)", "Bader_charge_e": -0.4}]}, "end_over_the_start_eV": {"r²SCAN": 0.46, "HSE06": 0.52, "DD-PBE0": 0.61, "HISS": 0.78, "HSE06, relaxed": 0.52}, "barrier_eV": {"r²SCAN": 1.18, "HSE06": 1.26, "DD-PBE0": 1.35, "HISS": 1.52, "HSE06, relaxed": 1.26}, "barrier's_range_across_methods": {"eV": 0.34, "percent_of_their_mean": 26}, "zero-point_change_eV": -0.08, "other_saddles_that_slow_it": [{"over_r²SCAN's_highest_eV": {"r²SCAN": -0.08, "HSE06": -0.09, "DD-PBE0": -0.11, "HISS": -0.13}, "imaginary_wavenumber_cm⁻¹": 150, "zero-point_change_eV": -0.08, "prefactor_THz": {"100 °C": 34.0, "250 °C": 22.0, "400 °C": 18.0}}], "rates": {"100 °C": {"prefactor_THz": 64.0, "log10_of_the_rate_per_second": {"r²SCAN": -2.1, "HSE06": -3.2, "DD-PBE0": -4.5, "HISS": -6.7, "HSE06, relaxed": -3.3}, "range_in_decades": 4.6, "H's_rate_over_D's": 1.0}, "250 °C": {"prefactor_THz": 45.0, "log10_of_the_rate_per_second": {"r²SCAN": 2.2, "HSE06": 1.5, "DD-PBE0": 0.6, "HISS": -1.0, "HSE06, relaxed": 1.4}, "range_in_decades": 3.2, "H's_rate_over_D's": 1.1}, "400 °C": {"prefactor_THz": 39.0, "log10_of_the_rate_per_second": {"r²SCAN": 4.6, "HSE06": 4.0, "DD-PBE0": 3.3, "HISS": 2.1, "HSE06, relaxed": 4.0}, "range_in_decades": 2.5, "H's_rate_over_D's": 1.1}}, "notes": ["Its rates, and H's over D's (in r²SCAN), count the other saddle given too, while the barrier and the prefactor beside them are those of r²SCAN's highest alone. A height over it is from single points at both saddles, as the search left them, with spin tested only at a narrow gap. Relaxed HSE06 takes HSE06's."]}]}], "note_on_the_runs": "A run of rough relaxations has up to four, with the time of all and the steps of the longest.", "run_times": ["rough r²SCAN relaxations of a search, in our DFT code, 22 runs (175 atoms): 170 to 3,493 s each on 4 vCPUs (AMD EPYC, Intel Xeon).", "rough r²SCAN bands, with their saddles and descents, in our DFT code, 41 runs (175 atoms): 168 to 7,711 s each on 4 vCPUs (AMD EPYC, Intel Xeon).", "rough r²SCAN bands, with their saddles and descents, in our DFT code, 10 runs (175 atoms): 13 to 71 s each on one H100.", "r²SCAN saddle search and single point, in our DFT code, 6 runs (175 atoms): 264 to 1,216 s each on 8 vCPUs (AMD EPYC, AMD EPYC 9755, Intel Xeon).", "single points in HSE06, DD-PBE0, HISS, with the search for lower states, in our DFT code, 10 runs (175 atoms): 37 to 61 s each on one H100.", "HSE06 saddle search and single point, in our DFT code, 5 runs (175 atoms): 24 to 32 s each on one H100.", "r²SCAN relaxation and single point, in our DFT code, 5 runs (175 atoms): 287 to 336 s each on 8 vCPUs (AMD EPYC 9755, Intel Xeon).", "HSE06 relaxation and single point, in our DFT code, 5 runs (175 atoms): 21 to 29 s each on one H100.", "the whole cell's rough r²SCAN force constants, by finite differences, in our DFT code, 3 runs (175 atoms): 3,632 to 8,037 s each on 16 vCPUs (AMD EPYC, AMD EPYC 9755).", "the whole cell's rough r²SCAN force constants, by finite differences, in our DFT code, 6 runs (175 atoms): 169 to 192 s each on one H100.", "rough r²SCAN bands, with their saddles and descents, in our DFT code, 9 runs (175 atoms): 121 to 1,620 s each on 8 vCPUs (AMD EPYC, AMD EPYC 9755, Intel Xeon).", "single points in r²SCAN, HSE06, DD-PBE0, HISS, with the search for lower states, in our DFT code, 5 runs (175 atoms): 40 to 113 s each on one H100."]}